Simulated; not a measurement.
{"formula": "Y2O2Te", "space_group": "I4/mmm", "property": "point defect", "of": {"defect": "interstitial Te"}, "method": {"name": "DD-RSH-CAM supercell at one k-point, with the atoms held where r²SCAN left them after a search in PBEsol, and corrected for its size", "program": "VASP 6.6.1, with our DFT code for the band gap and the permittivities, and pydefect 0.10.1 for the correction"}, "notes": ["Charges from 0 to −2 were calculated, in a supercell of 60 atoms whose images lie 11.1 Å apart. There, at one mean-value k-point, away from Γ, VASP relaxed eleven defect structures with PBEsol, and then, with r²SCAN, the best at each charge that the defect held. A relaxation stops, often at its first step in the second functional, once it is predicted to gain under 4 meV more in the first or 8 meV in the second, and that gain is counted. One that runs out of steps may have up to 50 meV left. The size correction (after Kumagai and Oba) uses a static permittivity of 14 to 28 by axis.", "Only its likeliest places were calculated, so a lower one may have been missed. Only the nearest neighbours are listed, so longer bonds may be left out.", "In our tests on nine oxides of Zn, Cd or main-group metals, DD-RSH-CAM's gap was always wider than the measured one, by 0.7 eV on average. So this gap may be too wide, and levels may lie nearer one edge or both than is given.", "The remaining notes are on the crystal's structure and ground state.", "The gap in r²SCAN is typically 20 to 30% too narrow, by our tests."], "structure": {"cell": {"a": 3.924, "c": 12.464}, "sites": [["Y", "4e", 0, 0, 0.3367], ["O", "4d", 0, 0.5, 0.25], ["Te", "2a", 0, 0, 0]], "relaxed_in": "r²SCAN", "starting_structure": "a calculated one from the Materials Project"}, "values": {"host_band_gap_eV": 1.93, "stable_charges": [0], "further_charges_may_be_stable": true, "transition_levels": []}, "ground_state": {"method": "r²SCAN", "program": "our DFT code", "energy_above_hull_meV_per_atom": 0, "magnetic_order": "none"}, "notes_on_the_results": {"notes": ["VASP then ran DD-RSH-CAM on one of the defect's structures and on the perfect cell, with the atoms held. Those are the states that were stable in r²SCAN or might become so, and the hybrid hasn't tested any other charge. The valence-band top is the perfect cell's highest level, moved by r²SCAN's step from its k-point to the true top, and the gap of 1.9 eV is DD-RSH-CAM's by our DFT code. These values leave out spin–orbit coupling, which narrows the ground state's gap by 0.02 eV. DD-RSH-CAM's share of exact exchange falls from 100% at short range to 16% at long range, which is the inverse of the crystal's electronic permittivity, and is half way between at 0.4 Å.", "The defect is neutral at every Fermi level, with no level found in the gap. No positive state was found to be stable in the gap. No negative state was found to be stable in the gap.", "Counting from the valence-band top, the study from r²SCAN's energies, in HSE06's gap of 1.7 eV, has no level in the gap.", "At a charge of 0, it has 2 Te at 2.79 to 2.97 Å, 4 Y at 3.00 Å and 2 O at 3.23 Å, and one Te atom has moved 1.1 Å away from it.", "No run was made at a positive charge, since the search stops where PBEsol shows no level of the defect's own for more holes, so such a state isn't ruled out."], "on_the_method": {"known_error": "This sort of defect wasn't checked systematically, but donors' levels deeper than 0.1 eV were 0.4 eV from measured ones on average, and anion vacancies' 0.2 eV."}}, "run_times": {"this_property": ["Our DFT code, r²SCAN DFPT permittivity and Born charges with their ground state (5 atoms, 147 k-points, further k-points of its own for the field's response): 15 s on 4 vCPUs (AMD EPYC 9R45).", "Our DFT code, RPA@r²SCAN dielectric matrix at one q-point with its ground state (5 atoms, 9 k-points, 861 empty bands, 150 eV screening cutoff): 13 s on 4 vCPUs (AMD EPYC).", "Our DFT code, DD-RSH-CAM single point (5 atoms, 147 k-points): 4.5 min on 16 vCPUs (AMD EPYC).", "Our DFT code, DD-RSH-CAM's screened stand-in single point with band energies (5 atoms, 147 k-points, bands at 4 k-points): 9.0 min on 16 vCPUs (AMD EPYC).", "Our DFT code, r²SCAN single point (5 atoms, 100 k-points): 4 s on 4 vCPUs (AMD EPYC).", "Our DFT code, HSE06 single point with band energies (5 atoms, 147 k-points, bands at 4 k-points): 6.1 min on 16 vCPUs (AMD EPYC).", "Our DFT code, r²SCAN single point with band energies (5 atoms, 243 k-points, bands at 4 k-points): 5 s on 4 vCPUs (AMD EPYC).", "Our DFT code, r²SCAN DFPT Γ-point phonons, permittivity and Born charges with their ground state (5 atoms, 147 k-points, further k-points of its own for the field's response): 34 s on 4 vCPUs (AMD EPYC).", "pydefect, finite-size charge corrections, 3 runs: 2 to 4 s each on 4 vCPUs (AMD EPYC), summing to 8 s.", "Its runs, timed or not, include those on the perfect crystal, and the semilocal search for the defect's structures."]}}